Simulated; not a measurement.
{"formula": "ZrSnSi2O7", "space_group": "C2", "property": "effective masses", "method": {"name": "r²SCAN without spin–orbit coupling or phonons, as the bare bands' conductivity masses, averaged over each edge's carriers at 300 K", "program": "The DFT code and BoltzTraP2 26.3.1", "known_error": "In our tests against HSE06 with spin–orbit coupling, r²SCAN's mean masses were 8% off for the electrons of 12 semiconductors and 13% off for the holes of nine, which were mostly too light."}, "notes": ["A carrier's mass is the harmonic mean over directions.", "The distance to the next band is the least at one k-point, among the states within 0.1 eV of the edge.", "Spin–orbit coupling on its heavy atoms can change the masses markedly.", "Coordinates of k are in the reciprocal axes of the conventional cell.", "The remaining notes are on the crystal's structure and ground state.", "The gap in r²SCAN is typically 20 to 30% too narrow, by our tests."], "values": {"electron_mass_mₑ": 1.4, "electron_masses_by_direction_mₑ": {"at 23° from c": 0.78, "along b": 1.6, "at 4° from [101]": 4.7}, "electron_density_of_states_mass_mₑ": 1.7, "effective_density_of_conduction_states_at_300_K_per_cm3": 5.7e+19, "conduction_bottom_at": "zone-boundary point k = (0, 0, 0.5)", "distance_to_the_next_conduction_band_eV": 0.26, "hole_mass_mₑ": 2.4, "hole_masses_by_direction_mₑ": {"at 26° from the normal to the ab plane": 1.2, "along b": 2.6, "at 5° from [10−1]": 20}, "hole_density_of_states_mass_mₑ": 3.8, "effective_density_of_valence_states_at_300_K_per_cm3": 1.9e+20, "valence_top_at": "zone-boundary point k = (0, 0, 0.5)", "distance_to_the_next_valence_band_eV": 1.73}, "structure": {"cell": {"a": 7.02, "b": 8.729, "c": 4.664, "beta": 100.35}, "sites": [["Zr", "2a", 0, 0, 0], ["Sn", "2a", 0, 0.3923, 0], ["Si", "4c", 0.2116, 0.6828, 0.4285], ["O", "2b", 0, 0.6304, 0.5], ["O", "4c", 0.1375, 0.1949, 0.2633], ["O", "4c", 0.1836, 0.8407, 0.2375], ["O", "4c", 0.2082, 0.0462, 0.7556]], "relaxed_in": "r²SCAN", "starting_structure": "a calculated one from the Open Quantum Materials Database"}, "ground_state": {"method": "r²SCAN", "program": "dft", "energy_above_hull_meV_per_atom": 100, "magnetic_order": "none"}, "run_times": {"this_property": ["r²SCAN single point with band energies (11 atoms, 75 k-points, bands at 114 k-points): 18 s on 4 vCPUs (AMD EPYC).", "r²SCAN single point with band energies, 4 runs (11 atoms, 75 k-points): from 9 s (bands at 228 k-points) to 17 s (bands at 291 k-points) on 16 vCPUs, summing to 57 s.", "BoltzTraP2, band interpolation and Boltzmann transport (11 atoms, 3 bands, 605 irreducible k-points): 9 s on 4 vCPUs (AMD EPYC).", "Together these used 17 vCPU-minutes."]}}